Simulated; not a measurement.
{"formula": "Tm2Os3Ga10", "space_group": "P4/mbm", "property": "Bader charges", "method": {"name": "r²SCAN, with Bader's analysis of the density", "program": "our DFT code", "known_error": "In our tests on ten compounds of lanthanides with 4f in the core, our DFT code's charge on the lanthanide was 0.03 to 0.08 e higher than VASP's, and no other element's differed by more."}, "notes": ["Sites are numbered by element in the order of the structure's list, and are given only where an element's atoms differ by 0.05 e or more.", "A Bader charge is not an oxidation state: in a salt it's usually smaller, and in an alloy it also counts how the atoms share the space.", "Our own script averages the atoms' charges, and gives any maximum of the density on a bond between two like atoms of a non-metal or metalloid to those atoms.", "Electrons between the atoms, as in an electride, count as an atom's unless the density has a maximum there.", "The values leave out spin–orbit coupling.", "The remaining notes are on the crystal's structure and ground state.", "Tm is calculated as trivalent, with its 4f electrons held in the core, so their moment and levels are left out. Its PAW file is pslibrary's, regenerated with an added f projector that was set by agreement with VASP.", "The ground state's values with spin–orbit coupling are our DFT code's without it, plus the changes that VASP finds in r²SCAN, since our DFT code can't add it with our PAW files that hold 4f electrons in the core."], "values": {"mean_charges_e": {"Tm": 1.58, "Os": -1.26, "Ga": 0.06}, "charges_of_unlike_sites_e": {"Os1": -1.38, "Os2": -1.21, "Ga1": -0.19, "Ga2": 0.13}, "mean_basin_volumes_Å3": {"Tm": 14.7, "Os": 21.2, "Ga": 15.2}}, "structure": {"cell": {"a": 8.804, "c": 6.329}, "sites": [["Tm", "4g", 0.1831, 0.6831, 0], ["Os", "2a", 0, 0, 0], ["Os", "4h", 0.1786, 0.6786, 0.5], ["Ga", "4f", 0, 0.5, 0.2826], ["Ga", "16l", 0.061, 0.2071, 0.2929]], "relaxed_in": "r²SCAN", "starting_structure": "a calculated one from the Materials Project"}, "ground_state": {"method": "r²SCAN", "program": "our DFT code", "energy_above_hull_meV_per_atom": 0, "magnetic_order_without_4f_moments": "none"}, "run_times": {"this_property": ["Our DFT code, r²SCAN single point with Bader charges (30 atoms, 180 k-points): 59 s on 16 vCPUs (AMD EPYC)."]}}